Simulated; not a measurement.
{"formula": "LiCrS2", "space_group": "P-3m1", "property": "refractive index and optical absorption", "method": {"name": "r²SCAN by independent particles, moved to HSE06's gap, without excitons, local fields, phonons or spin–orbit coupling", "program": "dft", "known_error": "We have no test on magnets, and in our tests on 54 other crystals with direct gaps over 1.2 eV, it missed the refractive index measured below the gap by 3% on average."}, "notes": ["In a magnet one shift for all transitions is crude, and those within an ion's own shell, which colour many such crystals, are missing. Its magnetic order, with its orbitals, has less symmetry than the given structure, and so adds to any difference between polarisations. Domains, or warmth, would average that part out.", "HSE06 can open a false gap in a magnetic chalcogenide, pnictide or intermetallic compound of V, Cr, Fe, Co or Ni that is really a metal, or make a real gap far too wide: in one of our tests three times the measured one.", "The onsets share the error of HSE06's gap. In our tests on 44 magnetic insulators of 3d metals, HSE06 missed the measured gap, mostly an edge of absorption, by 0.7 eV on average, and was usually too wide.", "The remaining notes are on the crystal's structure and ground state.", "r²SCAN can choose the wrong magnetic order, or give one to a crystal that really has none."], "caution": "Some of these results are doubtful; see the notes after them.", "values": {"refractive_index_at_long_wavelengths": 2.7, "electronic_permittivity": 7.32, "refractive_index_at_589_nm": 2.98, "refractive_index_at_589_nm_by_polarisation": {"across c": 3.07, "along c": 2.77}, "birefringence_at_long_wavelengths": 0.213, "birefringence_at_589_nm": 0.305, "abbe_number": null, "onset_of_direct_absorption_at_1_per_μm_eV": 2.83, "onset_above_band_gap_eV": 0.35, "onset_of_direct_absorption_at_10_per_μm_eV": 2.98, "direct_absorption_at_589_nm_per_μm": 0, "efficiency_of_an_ideal_solar_cell_0.5_μm_thick_by_direct_absorption_percent": 5.8}, "structure": {"cell": {"a": 3.479, "c": 6.01}, "sites": [["Li", "1a", 0, 0, 0], ["Cr", "1b", 0, 0, 0.5], ["S", "2d", "1/3", "2/3", 0.2762]], "relaxed_in": "r²SCAN", "starting_structure": "a measured one from the Crystallography Open Database"}, "ground_state": {"method": "r²SCAN", "program": "dft", "energy_above_hull_meV_per_atom": 0, "magnetic_order": "antiferromagnetic"}, "notes_on_the_results": {"notes": ["Every transition is moved up by 0.80 eV, which makes the least direct gap 2.77 eV, as in HSE06. The band gap in HSE06 is 2.48 eV, and without phonons nothing is absorbed between the two.", "The transition across r²SCAN's least direct gap is forbidden or nearly so: its Kane energy 2|p|²/m is under 0.01 eV. The first transition at that point whose mean Kane energy is 1 eV or more lies 0.60 eV higher.", "The polarisations' onsets lie close together: their spread, from where one reaches 1 per μm to where all do, is 0.04 eV.", "Up to 10 eV, the mean ε₂, smoothed, has peaks of 9.9 at 3.4 eV and 10 at 4.7 eV.", "The mean index rises by 0.3017 from 656 to 486 nm, for an Abbe number of 6.6, which doesn't count, since with phonons the crystal would absorb some of that light across its indirect gap.", "Sunlight (AM1.5G) offers 6.4 mA/cm² above the band gap of 2.48 eV, of which a film 500 nm thick on a mirror, with no reflection at its front, absorbs 2.9 by direct transitions. With only the radiative loss of a perfect absorber with that gap, a film's efficiency would be 5.8%.", "The order of its spins splits polarisations that the given structure makes alike, so the spread of the onsets is unsure, and the birefringence may owe something to that order.", "The remaining notes are on the crystal's structure and ground state.", "In its magnetic order, a distortion strains the crystal by up to 0.5% and shifts atoms by up to 0.03 Å, which is averaged out in the structure that is given.", "Without a U, the gap in r²SCAN of a compound with moments on an open d shell can be several times too narrow."]}, "run_times": {"this_property": ["HSE06 single point with band energies (16 atoms, 36 k-points, bands at 8 k-points, spin-polarised): 37 s on 16 vCPUs (AMD EPYC).", "r²SCAN single point with independent-particle optics, 2 runs (16 atoms, 288 k-points, spin-polarised): 24 s (1 k-point for the optics, 44 empty bands) and 10 min (73 empty bands) on 16 vCPUs (AMD EPYC).", "Together these used 3.0 vCPU-hours."]}}